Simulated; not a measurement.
{"formula": "C11H14O8", "space_group": "P2_1", "property": "relaxed structure and formation energy", "method": {"name": "r²SCAN+rVV10", "program": "dft", "known_error": "On molecular and organic crystals with hydrogen in our tests, none with a Hubbard U, it put 14 formation energies 0.1 eV per atom below their measured enthalpies, and made volumes 5% too small, on average. Its competing phases and elements may have used any of our builds. Put on one zero, their energies agreed within 0.13 meV per atom in nine of ten, but about one magnetic run in fifty ended in another state."}, "notes": ["The hull is built from a list of measured and predicted phases of these elements, in the same method. Most of those were relaxed by a learned potential and then loosely by DFT, which in a few left the potential's cell as it was.", "The formation energy leaves out zero-point energy, which matters with so much hydrogen.", "The cohesive energy is relative to free atoms, and not to free molecules.", "An organic compound can lie far above the hull and still keep, since its bonds change only over high barriers.", "The groups are judged by their atoms' distances, and leave out bonds to metals.", "A label such as C1 counts that element's sites, in the structure's order.", "The formation energy is relative to graphite, H₂ molecules and O₂ molecules.", "Our list of phases has no other structure of this formula, so none was compared.", "In a crystal of molecules, the gap in r²SCAN+rVV10 was typically 35 to 45% narrower than by G₀W₀ in our tests."], "structure": {"cell": {"a": 7.855, "b": 9.958, "c": 7.934, "beta": 100.14}, "sites": [["C", "2a", 0.0206, 0, 0.1036], ["C", "2a", 0.0403, 0.2703, 0.5152], ["C", "2a", 0.1651, 0.7663, 0.3013], ["C", "2a", 0.2247, 0.3929, 0.0496], ["C", "2a", 0.2163, 0.9905, 0.1491], ["C", "2a", 0.2873, 0.8531, 0.2171], ["C", "2a", 0.2967, 0.0073, 0.9859], ["C", "2a", 0.3396, 0.7847, 0.0627], ["C", "2a", 0.4256, 0.053, 0.5622], ["C", "2a", 0.4081, 0.5945, 0.6782], ["C", "2a", 0.4348, 0.032, 0.3763], ["H", "2a", 0.0235, 0.6948, 0.573], ["H", "2a", 0.0972, 0.3476, 0.4459], ["H", "2a", 0.1369, 0.2233, 0.6127], ["H", "2a", 0.2495, 0.3081, 0.1364], ["H", "2a", 0.2707, 0.4867, 0.1114], ["H", "2a", 0.2366, 0.7215, -0.0044], ["H", "2a", 0.2816, 0.3752, 0.9361], ["H", "2a", 0.3095, 0.0063, 0.5924], ["H", "2a", 0.2906, 0.5509, 0.605], ["H", "2a", 0.4242, 0.1601, 0.5904], ["H", "2a", 0.4077, 0.577, 0.8137], ["H", "2a", 0.407, 0.7026, 0.6547], ["H", "2a", 0.4596, 0.7286, 0.0967], ["H", "2a", 0.4608, 0.5088, 0.3586], ["O", "2a", 0.0382, 0.3992, 1.0001], ["O", "2a", 0.0649, 0.5858, 0.8448], ["O", "2a", 0.0845, 0.8403, 0.4022], ["O", "2a", 0.1473, 0.6466, 0.2792], ["O", "2a", 0.2785, 0.0839, 0.2753], ["O", "2a", 0.2995, 0.1092, 0.9056], ["O", "2a", 0.3698, 0.8924, 0.9478], ["O", "2a", 0.4342, 0.8894, 0.3393]], "relaxed_in": "r²SCAN+rVV10", "before_relaxation": {"source": "a measured one from the Crystallography Open Database", "space_group": "P2_1", "cell": {"a": 8.003, "b": 10.171, "c": 8.094, "beta": 99.58}, "sites": [["C", "2a", 0.026, 0, 0.1025], ["C", "2a", 0.0306, 0.2759, 0.5071], ["C", "2a", 0.1666, 0.7713, 0.3054], ["C", "2a", 0.2085, 0.3915, 0.0581], ["C", "2a", 0.2173, 0.9891, 0.1502], ["C", "2a", 0.2848, 0.8558, 0.2195], ["C", "2a", 0.2993, 0.0036, 0.9922], ["C", "2a", 0.339, 0.7862, 0.071], ["C", "2a", 0.4167, 0.0551, 0.5544], ["C", "2a", 0.4165, 0.5921, 0.6797], ["C", "2a", 0.4288, 0.0324, 0.3734], ["H", "2a", 0.022, 0.7133, 0.563], ["H", "2a", 0.07, 0.3413, 0.433], ["H", "2a", 0.138, 0.2503, 0.595], ["H", "2a", 0.224, 0.3123, 0.141], ["H", "2a", 0.249, 0.4703, 0.118], ["H", "2a", 0.251, 0.7273, 0.02], ["H", "2a", 0.257, 0.3753, 0.954], ["H", "2a", 0.311, 0.0153, 0.583], ["H", "2a", 0.319, 0.5533, 0.62], ["H", "2a", 0.409, 0.1513, 0.576], ["H", "2a", 0.415, 0.5663, 0.796], ["H", "2a", 0.424, 0.6813, 0.662], ["H", "2a", 0.436, 0.7323, 0.105], ["H", "2a", 0.491, 0.5213, 0.38], ["O", "2a", 0.0269, 0.4, 0.9996], ["O", "2a", 0.06, 0.5835, 0.8517], ["O", "2a", 0.0869, 0.8448, 0.4027], ["O", "2a", 0.1519, 0.6552, 0.2871], ["O", "2a", 0.277, 0.0826, 0.2731], ["O", "2a", 0.3049, 0.1022, 0.9117], ["O", "2a", 0.372, 0.8905, 0.9568], ["O", "2a", 0.4284, 0.8923, 0.3393]]}}, "values": {"formation_energy_eV_per_atom": -0.498, "energy_above_hull_meV_per_atom": 244, "cohesive_energy_eV_per_atom": 4.75, "band_gap_eV": 4.52, "gap_is_direct": false, "least_direct_gap_eV": 4.54, "density_g_per_cm3": 1.49, "volume_Å3_per_atom": 9.26, "magnetic_order": "none", "covalent_groups_of_non_metals_per_formula_unit": {"C11H14O8": 1}, "dimensions_of_bonding": 0, "is_polar": true, "nearest_neighbours_Å": {"C–H": 1.09, "C–O": 1.2}, "neighbours": {"C1, C3 and C7": "2 O at 1.20 to 1.34 Å (124 to 126° apart) and 1 C at 1.52 to 1.55 Å", "C2 and C4": "3 H at 1.09 Å and 1 O at 1.45 Å", "C5 and C6": "1 O at 1.39 to 1.42 Å and 3 C at 1.52 to 1.55 Å", "C8": "2 H at 1.09 Å (111° apart), 1 O at 1.45 Å and 1 C at 1.52 Å (O–C–C 106°)", "C9 and C10": "3 H at 1.09 Å and 1 C at 1.50 to 1.51 Å", "C11": "2 O at 1.44 and 1.45 Å and 2 C at 1.50 and 1.51 Å", "H1, H2, H3, H4, H5, H6, H7, H8, H9, H10, H11, H12, H13 and H14": "1 C at 1.09 Å", "O1, O3, O5, O7 and O8": "2 C at 1.33 to 1.45 Å (109 to 116° apart)", "O2, O4 and O6": "1 C at 1.20 to 1.21 Å"}, "lowest_mixture_of_other_formulas": [{"formula": "H2O", "space_group": "R-3", "share_of_atoms": 0.636, "formation_energy_eV_per_atom": -1.067, "structure_is_from": "the Materials Project"}, {"formula": "C", "share_of_atoms": 0.318}, {"formula": "CO2", "space_group": "Pa-3", "share_of_atoms": 0.045, "formation_energy_eV_per_atom": -1.384, "structure_is_from": "the Materials Project"}], "energy_above_that_mixture_meV_per_atom": 244}, "measured": ["Measured at 193 K: a = 8.003 Å, b = 10.171 Å, c = 8.094 Å and β = 99.58° (Kelly et al., Organic letters, 2004; COD 1506919). The relaxed volume is 6.0% smaller. In the measured cell, the relaxed fractional coordinates put every atom but H within 0.16 Å of its measured place, and every H within 0.31 Å. A measured place of H is often rough, above all where it was found with X-rays, which hardly see H and put it too near the atom that it is bonded to."], "notes_on_the_results": {"notes": ["DFT reaches this structure both by itself and after a learned potential has taken the relaxation's first steps. No distortion of lower symmetry was looked for, except any that an order of spins or orbitals brings, so the crystal may be unstable against one.", "Its volume ends 6% smaller than in the measured structure from which it began. The calculation leaves out thermal and zero-point expansion.", "The strongest bonds, judged by their lengths, form separate C₁₁H₁₄O₈ groups, and the shortest contact between those is H–O at 2.12 Å. Between atoms other than H it is C–O at 3.11 Å.", "No moments survive from a start with parallel spins.", "The band gap is indirect, from the zone-boundary point k = (0.5, 0, −0.5) to the zone-boundary point k = (0.5, 0, 0). The least direct gap lies at the zone-boundary point k = (0.5, 0, −0.5). Here k is in the reciprocal axes of the conventional cell."]}, "run_times": {"relaxation_and_ground_state": ["The learned potential PET-MAD, first guess at the structure, which DFT may not use (66 atoms): 88 s on 4 vCPUs (AMD EPYC).", "r²SCAN+rVV10 single point, 2 runs (66 atoms, 16 k-points, spin-polarised): 14 to 16 s each on 16 vCPUs (AMD EPYC).", "r²SCAN+rVV10 relaxation, 4 runs (66 atoms): from 15 s (12 k-points, 3 steps) to 40 s (16 k-points, 14 steps) on 16 vCPUs, summing to 1.8 min.", "r²SCAN+rVV10 single point with band energies, 3 runs (66 atoms, 16 k-points): from 16 s (bands at 10 k-points) to 28 s (bands at 55 k-points) on 16 vCPUs (AMD EPYC), summing to 61 s.", "Together these used 59 vCPU-minutes."]}}